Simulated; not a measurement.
{"formula": "V4Mn5Si", "space_group": "P4/mmm", "property": "magnetic ordering temperature, exchange couplings and magnons", "method": {"name": "r²SCAN linear response, with a classical Monte Carlo", "program": "The DFT code and UppASD 6.0.2"}, "notes": ["These values belong to the calculated collinear order, which may well not be the real one, and another order would have others.", "The spins are turned slightly, with all the electrons free to relax, and the energy is mapped on E = −Σ J e·e over pairs of unit vectors, so a positive J favours parallel spins.", "The model leaves out anisotropy, which can hold a collinear order against a small gain.", "The Curie–Weiss temperature is much rougher than an ordering temperature, and can have the wrong sign where couplings compete.", "A coupling's neighbours are the number of such pairs that an atom of its first site has, on average.", "An element's sites are numbered as they come in the structure.", "The remaining notes are on the crystal's structure and ground state.", "r²SCAN can give a metal moments that are too large, or that the real one lacks, and can choose the wrong order.", "r²SCAN's large moments on V made several metals' volumes over 5% too large in our tests."], "caution": "Some of these results are doubtful; see the notes after them.", "structure": {"cell": {"a": 3.032, "c": 14.235}, "sites": [["V", "2g", 0, 0, 0.1043], ["V", "2g", 0, 0, 0.3122], ["Mn", "1c", 0.5, 0.5, 0], ["Mn", "2h", 0.5, 0.5, 0.2056], ["Mn", "2h", 0.5, 0.5, 0.4085], ["Si", "1b", 0, 0, 0.5]], "relaxed_in": "r²SCAN", "starting_structure": "a calculated one from the Alexandria database"}, "values": {"curie_temperature_K": null, "mean_field_temperature_K": 3620, "curie_weiss_temperature_K": -5950, "model_keeps_the_order": false, "magnon_bandwidth_meV": null, "mean_spins_with_what_they_induce_μB": {"V1": 2.45, "V2": 2.07, "Mn1": 2.76, "Mn2": 2.76, "Mn3": 2.46}, "chief_couplings": [{"pair": "V2–Mn3", "distance_Å": 2.54, "neighbours": 4, "spins": "opposed", "J_meV": -114.7}, {"pair": "V1–Mn2", "distance_Å": 2.58, "neighbours": 4, "spins": "opposed", "J_meV": -162.7}, {"pair": "Mn3–Mn3", "distance_Å": 2.61, "neighbours": 1, "spins": "parallel", "J_meV": -190.3}, {"pair": "V1–Mn1", "distance_Å": 2.61, "neighbours": 4, "spins": "opposed", "J_meV": -150.6}, {"pair": "V2–Mn2", "distance_Å": 2.63, "neighbours": 4, "spins": "opposed", "J_meV": -130.1}, {"pair": "Mn2–Mn3", "distance_Å": 2.89, "neighbours": 1, "spins": "parallel", "J_meV": -8.4}, {"pair": "V1–V1", "distance_Å": 2.97, "neighbours": 1, "spins": "parallel", "J_meV": -61.6}, {"pair": "V1–V1", "distance_Å": 3.03, "neighbours": 4, "spins": "parallel", "J_meV": -54.0}]}, "ground_state": {"method": "r²SCAN", "program": "dft", "energy_above_hull_meV_per_atom": 58, "magnetic_order": "ferrimagnetic"}, "notes_on_the_results": {"notes": ["In this calculation it is a metal.", "All of one atom's couplings add up to: V1 +1040, V2 +973, Mn1 +967, Mn2 +934, Mn3 +251 meV. In such a sum each counts as positive where it favours this order. The model fades them out between 12 and 24 Å, and each sum is of the faded ones, though the chief couplings are given whole. In the model, parallel spins lie 1180 meV per spin above this order, with the structure held.", "Cooled in UppASD, the model ends in a spiral or canted state, 1.7 meV per spin below this order. That gain is 0.4% of the cooled state's energy. In that state the V2–Mn3 pairs at 2.54 Å that are opposed in this order have a mean cosine of −0.84, and the Mn3–Mn3 pairs at 2.61 Å that are parallel in this order have a mean cosine of +0.40.", "In a classical Monte Carlo (UppASD) the cooled state orders at 2460 K, against 3620 K in mean field. Since that state isn't the collinear order that was calculated, only the mean-field figure, which is nearly the same for both, is given as a value. In a ferrimagnet the Curie–Weiss temperature describes only the susceptibility far above the transition, and says little about the transition itself.", "The response is on a k-mesh of 784 points, with a smearing of 0.1 eV.", "A metal's distant couplings converge slowly. In our test on 142 metals of up to 16 atoms, by the force theorem, a k-mesh 1.5 times as fine, with the couplings faded out by 36 Å, changed the mean-field temperature by a median 1%. It changed those stiffnesses and magnon speeds that we would give as values by a median 3%, and one in ten by over 14%, and it reversed the order's stability against small turns in 9 of the metals."]}, "run_times": {"this_property": ["r²SCAN single point (10 atoms, 128 k-points, spin-polarised, light settings): 36 s on 4 vCPUs (Intel Xeon).", "r²SCAN single point with exchange couplings (10 atoms, 784 k-points, spin-polarised): 15 min on 8 vCPUs (Intel Xeon).", "UppASD, classical Heisenberg Monte Carlo temperature scan with the model's ground state (9 spins and 17,937 couplings per cell, supercells of some thousands of spins): 33 min on 4 vCPUs (AMD EPYC).", "Together these used 4.2 vCPU-hours."]}}